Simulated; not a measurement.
{"formula": "Ca5(PO4)3F", "space_group": "P6_3/m", "property": "relaxed structure and ground state", "method": {"name": "LDA", "program": "dft", "in_general": "The crystal is relaxed with density functional theory in a plane-wave PAW code, using LDA, the local density approximation, with spin. DFT starts from a learned potential's guess (PET-MAD or PET-OMat) where that lies near the starting structure, and from the starting structure too where the guess goes far. A few collinear magnetic orders are tried wherever a moment survives, and the relaxation keeps the starting symmetry unless such an order lowers it. All this is at 0 K, for perfectly ordered crystals, without zero-point energy, spin–orbit coupling, a Hubbard U or long-range dispersion forces.", "caveats": ["Its PAW files were made for PBE, and in tests two programs' LDA formation energies typically differed by 0.01 eV per atom, and by 0.02 in oxides."]}, "values": {"volume_Å3_per_atom": 11.79, "density_g_per_cm3": 3.38, "formation_energy_eV_per_atom": -3.358, "band_gap_eV": 5.78, "least_direct_gap_eV": 5.83, "magnetic_order": "none"}, "structure": {"cell": {"a": 9.196, "c": 6.762}, "sites": [["Ca", "4f", "1/3", "2/3", 0.0007], ["Ca", "6h", 0.0066, 0.2476, 0.25], ["P", "6h", 0.3985, 0.3679, 0.25], ["O", "6h", 0.1603, 0.6755, 0.25], ["O", "6h", 0.5314, 0.1235, 0.25], ["O", "12i", 0.0881, 0.3414, 0.5673], ["F", "2a", 0, 0, 0.25]], "relaxed_in": "LDA", "starting_structure": "a measured one from the Crystallography Open Database", "before_relaxation": {"space_group": "P6_3/m", "cell": {"a": 9.372, "c": 6.883}, "sites": [["Ca", "4f", "1/3", "2/3", 0.0011], ["Ca", "6h", 0.0071, 0.249, 0.25], ["P", "6h", 0.3984, 0.369, 0.25], ["O", "6h", 0.1575, 0.6731, 0.25], ["O", "6h", 0.5335, 0.1211, 0.25], ["O", "12i", 0.084, 0.3411, 0.5708], ["F", "2a", 0, 0, 0.25]]}}, "measured": ["Measured at an unlisted temperature: a = 9.372 Å and c = 6.883 Å (source paper unknown; COD 2104755). The relaxed volume is 5.4% smaller. In the measured cell, the relaxed fractional coordinates put every atom within 0.05 Å of its measured place."], "notes_on_the_results": {"notes": ["Relaxed Ca₅(PO₄)₃F: space group P6_3/m, 42 atoms in the primitive cell, 11.79 Å³ per atom, 3.38 g/cm³", "Neighbours: Ca1 has 9 O (3 at 2.35, 3 at 2.40 and 3 at 2.74 Å). Ca2 has 1 F at 2.25 Å and 6 O at 2.29 to 2.63 Å [distorted CaFO₆ pentagonal bipyramid; 2 more O at 3.29 Å]. P has 4 O (1 at 1.53 and 3 at 1.54 Å). O1 and O3 have 1 P at 1.53 to 1.54 Å and 3 Ca (2 at 2.29 to 2.43 and 1 at 2.63 to 2.74 Å). O2 has 1 P at 1.54 Å and 3 Ca (1 at 2.32 and 2 at 2.40 Å). F has 3 Ca at 2.25 Å. The shortest Ca–Ca distance is 3.37 Å.", "Formation energy: −3.358 eV per atom, from fcc Ca (space group Fm-3m), black P (space group Cmce; measured enthalpies start from red P or else from white P, which lies higher), O₂ molecules and F₂ molecules.", "Magnetism: no moments survive from a start with parallel spins.", "Band gap (LDA): 5.78 eV, indirect, from a point near k = (0.13, 0.16, 0) to Γ. At their nearest, the two edges' k-points lie 0.20 Å⁻¹ apart. The least direct gap is 5.83 eV, at a point near k = (0.01, 0.03, 0). Here k is in the reciprocal axes of the conventional cell."]}, "run_times": {"this_calculation": ["The learned potential PET-MAD, first guess at the structure, which DFT may not use (42 atoms): 18 s on 4 vCPUs (Intel Xeon).", "LDA single point, 2 runs (42 atoms): 19 s (96 k-points) and 39 s (36 k-points, spin-polarised) on 4 vCPUs.", "LDA relaxation (42 atoms, 36 k-points, 6 steps): 8 s on 16 vCPUs (AMD EPYC).", "LDA single point with band energies, 3 runs (42 atoms, 36 k-points): from 11 s (bands at 17 k-points) to 20 s (bands at 28 k-points) on 16 vCPUs, summing to 47 s.", "Together these used 20 vCPU-minutes."]}}